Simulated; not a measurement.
{"formula": "FeCo", "space_group": "Amm2", "property": "orbital make-up of the electronic states", "method": {"name": "r²SCAN, with Löwdin's projections of the states", "program": "our DFT code", "known_error": "In our tests on 61 crystals, our DFT code and VASP agreed within 0.05 eV on a centre and 1 point on a share nine times in ten, but another choice of orbitals often changes a share by 10 to 60% of itself, and typically moves a centre by 0.1 eV, or by 0.3 for an early metal's d and 0.7 for a metal's p."}, "notes": ["Our DFT code projects the states on free atoms' orbitals, made orthogonal by Löwdin's method, and our own script averages over energy, so counts and shares are approximate.", "A shell's centre is the mean energy of the middle 80% of its filled states, over all its element's atoms, and its marks are the means around their 10% and 90% points. Its count includes its share of the bonds, so a formally empty shell has one too.", "Energies are from the Fermi level, and states are counted down to −12 eV. A shell may have gaps between its marks, so its centre is a mean and needn't be a level. Weight in a distant band can pull a mark far out, and the centre too.", "Densities of states are of both spins, and are converged to about 5%, except beside narrow peaks and in dips. Those at the Fermi level are averaged over about 0.1 eV, so beside a steep edge they take in its tail.", "The rest of the states lies in shells that aren't named, such as most elements' outer s, or in no orbital, as between the atoms. Most metals' empty p shells aren't projected on, so their neighbours' counts and shares take in part of that weight.", "The remaining notes are on the crystal's structure and ground state.", "r²SCAN puts the magnetic metals Cr, Fe and Co too low in energy beside many of their compounds, so one that has been made can seem unstable, most of all where that element is among its competing phases.", "r²SCAN can give a metal moments that are too large, or that the real one lacks, and can choose the wrong order."], "structure": {"cell": {"a": 3.998, "b": 3.997, "c": 8.541}, "sites": [["Fe", "2a", 0, 0, 0], ["Fe", "2a", 0, 0, 0.3275], ["Fe", "2b", 0.5, 0, 0.5029], ["Co", "2a", 0, 0, 0.6661], ["Co", "2b", 0.5, 0, 0.1679], ["Co", "2b", 0.5, 0, 0.836]], "relaxed_in": "r²SCAN", "starting_structure": "a calculated one from the Alexandria database"}, "values": {"filled_shells": {"Fe 3d": {"electrons_per_atom": 6.7, "centre_eV": -3.09, "lower_mark_eV": -5.2, "upper_mark_eV": -1.4}, "Co 3d": {"electrons_per_atom": 7.7, "centre_eV": -3.04, "lower_mark_eV": -5.1, "upper_mark_eV": -1.5}}, "states_at_the_fermi_level_per_eV_per_atom": 0.55, "mean_states_per_eV_per_atom_in_ranges_from_the_fermi_level": {"−1.5 to 0 eV": 0.6, "−0.3 to 0 eV": 0.48, "0 to 0.3 eV": 0.64, "0 to 1.5 eV": 0.94}, "shares_at_the_fermi_level_percent": {"Co 3d": 45, "Fe 3d": 38, "the rest": 17}, "states_at_the_fermi_level_per_eV_per_atom_of_its_element": {"Fe 3d": 0.41, "Co 3d": 0.49}}, "ground_state": {"method": "r²SCAN", "program": "our DFT code", "energy_above_hull_meV_per_atom": 76, "magnetic_order": "ferromagnetic"}, "notes_on_the_results": {"notes": ["Within 1.5 eV of the Fermi level the density of states, per eV and atom and averaged over about 0.1 eV, is highest (1.79) at the lower end of that range. Within 1.5 eV of the Fermi level it is lowest (0.28) at −0.55 eV.", "The remaining notes are on the crystal's structure and ground state.", "The crystal lies 76 meV per atom above another structure of this formula, a measured one (COD 9004229) in space group Pm-3m."]}, "run_times": {"this_property": ["Our DFT code, r²SCAN single point with density of states (6 atoms, 900 k-points, 5,508-point k-mesh for the density of states, spin-polarised): 2.9 min on 16 vCPUs (Intel Xeon)."]}}